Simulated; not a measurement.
{"material": "amorphous Nb₆₉Al₃₁ oxide", "family": "optical oxide films and glasses", "design": {"base": "Nb", "second": "Al", "second_percent": 31, "third": null, "third_percent": 0, "fourth": null, "fourth_percent": 0}, "nominal_atomic_percent": {"Al": 9.72, "Nb": 21.63, "O": 68.65}, "method": "One cell of this glass, which learned potentials quenched from the melt and DFT then relaxed. One cell's values scatter about the glass's. Springs kept the hot anions from pairing. So fast a quench leaves more disorder than a real glass has, and the composition may really crystallise or unmix. VASP then calculated the cells in r²SCAN+rVV10 at one k-point, without spin. A cell counts as relaxed if no force is over 0.15 eV/Å. A learned potential proposes how the ions follow a strain or a field, and directions in which it slides are pinned. That can leave one cell's modulus a fifth too high. The moduli are Voigt's averages, an upper bound. Neighbours are counted within 1.32 times the cation's usual distance to its three nearest anions, and their means are over the cations. The mean bond length averages each kind of bond's median. The formation energy is from the elements' crystals and molecules, whose runs had their own cutoff and k-meshes, with no correction. The electrons' responses are plain r²SCAN's. The spectrum is of independent electrons on a finer mesh, with the empty bands raised by HSE06's shift. Tauc's line is fitted where α is 30,000 to 200,000 per cm, and no gap is given where it ends well below the cells' lowest transitions. The index is at 633 nm, from ε∞ in a finite field, with that spectrum's dispersion.", "check_against_measurements": {"summary": "Against measurements on dense films and bulk glasses of oxides and oxynitrides, this method's mean error, and its root-mean-square error in a change, were: density 1% low and 5% (45 cases); Young's modulus 18% low and 21% (29 cases); index 1% high and 3% (34 cases); dielectric constant κ 3% low and 37% (76 cases); Tauc gap 13% low and 23% (31 cases, and 1 with no value). Over amorphous materials of all sorts, they were 1% high and 2% for 50 bond lengths, and 1% high and 13% for 53 coordination numbers. No formation energy or thermal conductivity was compared.", "properties": {"density": {"bar": "met", "least_change_taken_as_resolved": "12%"}, "Young's modulus": {"bar": "missed, with an error in a change of 21% (23% among films), against a bar of 11% and 64% for predicting no change", "least_change_taken_as_resolved": "26%"}, "refractive index": {"bar": "missed, with an error in a change of 4.1% among films, against a bar of 3.5% and 19% for predicting no change", "least_change_taken_as_resolved": "7%"}, "dielectric constant κ": {"bar": "missed, with an error in a change of 37% (45% among films), against a bar of 15% and 90% for predicting no change", "least_change_taken_as_resolved": "57%"}, "Tauc gap": {"bar": "missed, with an error in a change of 23%, against a bar of 9% and 39% for predicting no change", "least_change_taken_as_resolved": "26%"}, "mean bond length": {"bar": "missed, with an error in a change of 2.7% among films, against a bar of 2% and 22% for predicting no change", "least_change_taken_as_resolved": "4%"}, "mean coordination number": {"bar": "missed, with an error in a change of 13% (15% among films), against a bar of 10% and 69% for predicting no change", "least_change_taken_as_resolved": "17%"}}}, "atoms_in_the_cell": {"Al": 10, "Nb": 22, "O": 70}, "density_g_per_cm3": 3.653, "youngs_modulus_gpa": 61.553, "mean_coordination": 4.969, "mean_bond_length_angstrom": 1.89, "formation_energy_ev_per_atom": -2.908, "static_dielectric_constant": 15.452, "refractive_index": 1.9, "tauc_gap_ev": 4.526, "bulk_modulus_gpa": 43.849, "shear_modulus_gpa": 24.309, "electronic_dielectric_constant": 3.462, "hse06_gap_between_levels_at_gamma_ev": 4.523, "failures": [], "structure_from_the_learned_potential": {"cubic_cell_side_angstrom": 11.598, "positions_angstrom": {"Al": [[6.002, 6.753, 7.892], [10.895, 4.116, 10.06], [2.692, 11.458, 9.26], [10.257, 1.958, 7.709], [3.466, 7.163, 4.611], [2.093, 9.919, 1.855], [1.415, 8.951, 5.009], [3.568, 0.772, 1.681], [11.141, 9.944, 2.819], [4.143, 5.091, 9.694]], "Nb": [[4.773, 3.115, 3.78], [3.144, 6.775, 1.212], [8.897, 1.605, 10.794], [0.033, 0.213, 5.668], [6.206, 6.526, 2.78], [6.466, 3.756, 0.423], [5.656, 11.284, 10.756], [4.562, 10.324, 4.373], [7.911, 9.617, 2.869], [8.218, 5.11, 9.266], [6.886, 1.018, 2.247], [8.056, 5.475, 5.587], [1.724, 3.352, 0.56], [1.389, 3.413, 4.234], [5.346, 11.27, 7.128], [0.387, 0.047, 11.578], [4.199, 8.453, 9.964], [7.878, 1.77, 5.27], [0.078, 6.335, 5.922], [1.408, 3.015, 8.342], [9.547, 9.245, 6.181], [3.808, 4.436, 6.688]], "O": [[8.34, 0.877, 3.7], [1.108, 9.264, 3.283], [2.214, 1.652, 9.103], [2.923, 9.617, 9.508], [5.334, 4.853, 3.345], [6.208, 10.632, 3.472], [10.894, 11.154, 4.061], [5.411, 9.386, 11.103], [7.074, 5.215, 1.217], [3.643, 6.667, 10.377], [8.269, 9.388, 4.778], [3.176, 2.34, 0.603], [1.112, 3.568, 2.39], [3.467, 1.948, 3.094], [9.71, 6.28, 5.809], [2.226, 11.475, 0.901], [1.006, 11.227, 9.937], [2.279, 5.207, 0.591], [0.828, 1.72, 4.651], [3.118, 4.111, 4.487], [7.801, 11.074, 1.563], [8.816, 8.517, 7.554], [6.772, 6.523, 6.362], [3.63, 11.51, 7.755], [3.246, 8.936, 4.891], [8.331, 4.576, 7.536], [10.017, 3.055, 11.11], [5.633, 2.805, 1.876], [5.163, 7.481, 3.942], [4.972, 6.727, 1.219], [10.2, 10.936, 6.719], [3.883, 6.111, 6.0], [5.088, 5.247, 8.169], [5.543, 9.766, 6.132], [0.304, 1.413, 7.302], [10.034, 0.237, 11.355], [2.629, 8.547, 0.841], [0.211, 10.186, 1.21], [0.19, 4.683, 4.874], [9.565, 1.86, 6.106], [11.271, 8.411, 5.686], [6.144, 1.774, 4.002], [7.104, 8.169, 2.126], [4.34, 0.233, 5.295], [11.008, 3.406, 8.436], [9.668, 9.132, 2.53], [7.125, 6.57, 9.263], [1.015, 3.863, 10.31], [6.804, 0.901, 6.542], [7.582, 3.654, 10.346], [4.998, 4.258, 10.968], [1.665, 7.143, 5.188], [5.999, 10.863, 8.878], [5.009, 8.091, 8.366], [5.285, 0.369, 1.174], [2.855, 6.636, 2.989], [9.904, 5.531, 9.915], [7.77, 3.648, 5.065], [0.52, 1.841, 0.425], [9.177, 1.471, 8.973], [1.311, 10.554, 5.843], [2.073, 3.404, 6.563], [2.996, 4.236, 8.63], [5.021, 3.323, 5.861], [7.767, 6.092, 3.836], [3.472, 10.708, 2.795], [0.535, 5.867, 7.519], [7.857, 2.192, 1.065], [4.027, 0.339, 10.4], [7.047, 0.928, 10.66]]}}, "structure_relaxed_by_dft": {"cubic_cell_side_angstrom": 11.6, "positions_angstrom": {"Al": [[6.001, 6.757, 7.892], [10.903, 4.13, 10.063], [2.684, 11.479, 9.258], [10.253, 1.958, 7.707], [3.472, 7.157, 4.604], [2.084, 9.927, 1.848], [1.416, 8.942, 5.014], [3.557, 0.78, 1.699], [11.15, 9.943, 2.833], [4.124, 5.1, 9.689]], "Nb": [[4.782, 3.117, 3.794], [3.141, 6.787, 1.194], [8.894, 1.63, 10.799], [0.047, 0.207, 5.677], [6.225, 6.52, 2.772], [6.438, 3.735, 0.413], [5.649, 11.298, 10.755], [4.554, 10.332, 4.384], [7.914, 9.62, 2.88], [8.201, 5.095, 9.274], [6.887, 1.02, 2.233], [8.069, 5.471, 5.605], [1.731, 3.346, 0.555], [1.424, 3.397, 4.235], [5.347, 11.297, 7.125], [0.375, 0.052, 11.587], [4.168, 8.473, 9.95], [7.889, 1.758, 5.256], [0.098, 6.311, 5.917], [1.401, 3.03, 8.328], [9.554, 9.235, 6.171], [3.812, 4.445, 6.681]], "O": [[8.346, 0.837, 3.693], [1.116, 9.265, 3.287], [2.217, 1.674, 9.092], [2.899, 9.636, 9.463], [5.367, 4.835, 3.347], [6.199, 10.608, 3.483], [10.901, 11.156, 4.069], [5.36, 9.403, 11.102], [7.045, 5.195, 1.213], [3.627, 6.676, 10.379], [8.246, 9.405, 4.792], [3.187, 2.337, 0.61], [1.138, 3.547, 2.395], [3.462, 1.942, 3.124], [9.726, 6.282, 5.829], [2.219, 11.489, 0.902], [1.001, 11.256, 9.941], [2.303, 5.193, 0.601], [0.858, 1.704, 4.661], [3.143, 4.141, 4.48], [7.782, 11.057, 1.556], [8.814, 8.505, 7.541], [6.778, 6.521, 6.364], [3.637, 11.553, 7.757], [3.25, 8.928, 4.891], [8.325, 4.562, 7.538], [10.03, 3.065, 11.119], [5.61, 2.796, 1.868], [5.173, 7.454, 3.946], [4.97, 6.744, 1.223], [10.21, 10.924, 6.715], [3.888, 6.125, 6.003], [5.082, 5.254, 8.172], [5.519, 9.775, 6.142], [0.3, 1.417, 7.305], [10.027, 0.268, 11.387], [2.636, 8.566, 0.816], [0.207, 10.191, 1.223], [0.215, 4.67, 4.856], [9.572, 1.851, 6.1], [11.282, 8.397, 5.69], [6.163, 1.763, 3.987], [7.13, 8.151, 2.133], [4.345, 0.259, 5.288], [11.003, 3.398, 8.448], [9.67, 9.137, 2.555], [7.115, 6.559, 9.27], [1.02, 3.881, 10.307], [6.816, 0.911, 6.539], [7.59, 3.626, 10.358], [4.987, 4.262, 10.957], [1.673, 7.134, 5.187], [5.991, 10.891, 8.886], [5.019, 8.105, 8.374], [5.277, 0.368, 1.201], [2.856, 6.66, 2.975], [9.888, 5.529, 9.902], [7.774, 3.642, 5.062], [0.518, 1.85, 0.414], [9.18, 1.469, 8.979], [1.321, 10.544, 5.854], [2.084, 3.406, 6.541], [2.988, 4.245, 8.616], [5.029, 3.314, 5.867], [7.775, 6.093, 3.851], [3.454, 10.721, 2.809], [0.582, 5.807, 7.504], [7.872, 2.2, 1.089], [4.016, 0.34, 10.41], [7.019, 0.971, 10.699]]}}, "run_times": ["melt and quench on the learned potential PET-MAD-S 1.6 (with VASP's single points, to correct its pressure), 6 runs (102 atoms): 6,811 to 16,386 s each on 4 vCPUs (AMD EPYC).", "r²SCAN+rVV10 relaxation in VASP, 6 runs (102 atoms): 382 to 1,905 s each on 16 vCPUs (AMD EPYC, Intel Xeon).", "r²SCAN response to a field in VASP, 4 runs (102 atoms): 2,357 to 4,328 s each on 16 vCPUs (AMD EPYC).", "r²SCAN+rVV10 force constants in VASP, 4 runs (102 atoms): 548 to 1,083 s each on 16 vCPUs (AMD EPYC).", "r²SCAN+rVV10 elastic constants in VASP, 5 runs (102 atoms): 969 to 2,019 s each on 16 vCPUs (AMD EPYC, Intel Xeon).", "HSE06 levels in VASP, 4 runs (102 atoms): 232 to 569 s each on 16 vCPUs (AMD EPYC).", "r²SCAN optical spectrum in VASP, 4 runs (102 atoms): 478 to 1,546 s each on 16 vCPUs (AMD EPYC, Intel Xeon).", "r²SCAN response to a field in VASP (again, by damped steps, as the Born charges had missed their sum rule) (102 atoms): 6,676 s on 16 vCPUs (AMD EPYC).", "r²SCAN+rVV10 elastic constants in VASP, with no result: 1,261 s on 16 vCPUs (AMD EPYC)."]}